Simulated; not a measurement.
{"formula": "CuPt2S4", "space_group": "P2/m", "property": "surface energy and band edges", "of": {"face": "(0 0 1)", "termination": "half a plane of Pt, with Cu at 0.83 Å beneath it as cut"}, "method": {"name": "r²SCAN on a slab, with HSE06 for the band edges that are marked so", "program": "dft", "known_error": "In our tests on ten faces, ionisation energies were on average 0.4 eV off in HSE06 and 0.8 in r²SCAN, and up to 1.1 and 1.7 too low (MgO), and seven faces' affinities 0.3 and 0.4 eV off on average, and up to 0.9 and 1.2; the surface energy is untested."}, "notes": ["The band edges are the crystal's own, and leave out the face's states in the gap.", "The cut leaves half of one plane on each side, and a face that ends in a whole plane can have very different values.", "The cut breaks 6.9 Pt–S (2.33 to 2.92 Å) and 4.6 Cu–S (2.37 Å) bonds per nm², for the two new faces together.", "The slab is bare and stoichiometric. A learned potential (PET-OMat) chose its cut and starting positions, from which r²SCAN relaxed it, with its middle held. A reconstruction may have been missed.", "The values leave out spin–orbit coupling.", "The remaining notes are on the crystal's structure and ground state.", "r²SCAN puts Cu's and Ag's filled d levels too high, so such a compound's gap is typically 0.6 to 1.1 eV too narrow, and can close."], "caution": "Some of these results are doubtful; see the notes after them.", "structure": {"cell": {"a": 6.23, "b": 6.931, "c": 6.417, "beta": 115.22}, "sites": [["Cu", "2m", 0.1612, 0, 0.3577], ["Pt", "1b", 0, 0.5, 0], ["Pt", "1h", 0.5, 0.5, 0.5], ["Pt", "2j", 0.5, 0.2484, 0], ["S", "2m", 0.2468, 0, 0.755], ["S", "2n", 0.2366, 0.5, 0.783], ["S", "4o", 0.2834, 0.2676, 0.2308]], "relaxed_in": "r²SCAN", "starting_structure": "a calculated one from the Materials Project", "slab": {"atoms": 84, "thickness_A": 17.4, "surface_cell": {"a": 6.23, "b": 13.86, "gamma": 90.0}}}, "values": {"surface_energy_J_per_m2": 0.72, "ionisation_energy_eV": 5.02, "electron_affinity_eV": 4.76, "ionisation_energy_hse06_eV": 5.34, "electron_affinity_hse06_eV": 4.44, "empty_surface_states_below_conduction_bottom_eV": 0.3, "tensile_surface_stress_averaged_over_directions_N_per_m": -0.1, "outer_atoms_move_out_from_slab_middle_A": {"Pt": -0.13}}, "ground_state": {"method": "r²SCAN", "program": "dft", "energy_above_hull_meV_per_atom": 0, "magnetic_order": "none"}, "notes_on_the_results": {"notes": ["Another cut of this face, which the learned potential puts about as low or lower, wasn't calculated to the end or failed a check."]}, "run_times": {"this_property": ["The learned potential PET-OMat, first guess at the structure, which DFT may not use (14 atoms): 11 s on 4 vCPUs (AMD EPYC).", "The learned potential PET-OMat, screening and relaxations of candidate slabs, 3 runs (at most 128 atoms): from 86 s (1 face) to 8.1 min (15 faces) on 16 vCPUs, summing to 11 min.", "r²SCAN single point, 17 runs: from 11 s (14 atoms, 175 k-points) to 2.3 min (42 atoms, 64 k-points, cell with vacuum) on 16 vCPUs, summing to 15 min.", "r²SCAN single point, 6 runs: from 14 s (14 atoms, 5×5×5 k-mesh) to 2.7 min (56 atoms, 15 k-points, cell with vacuum) on 4 vCPUs, summing to 5.1 min.", "r²SCAN single point (14 atoms, 832 k-points): 4 s on one H100 GPU.", "r²SCAN relaxation in a fixed cell, 8 runs (cell with vacuum): from 29 s (28 atoms, 16 k-points, 5 steps) to 2.0 min (42 atoms, 36 k-points, 8 steps) on 16 vCPUs, summing to 8.3 min.", "r²SCAN single point with band energies, 2 runs (cell with vacuum): 1.8 min (42 atoms, 64 k-points, bands at 16 k-points) and 1.9 min (84 atoms, 15 k-points, bands at 14 k-points) on 16 vCPUs (AMD EPYC).", "r²SCAN single point with band energies, 2 runs (14 atoms, bands at 1 k-point): 19 s (90 k-points) and 20 s (72 k-points) on 4 vCPUs (AMD EPYC).", "HSE06 single point with band energies (14 atoms, 72 k-points, bands at 6 k-points): 31 s on 16 vCPUs (AMD EPYC).", "HSE06 single point, 3 runs: from 3.6 min (14 atoms, 72 k-points) to 17 min (28 atoms, 16 k-points, cell with vacuum) on 16 vCPUs (AMD EPYC), summing to 28 min.", "HSE06 single point (56 atoms, 6 k-points, cell with vacuum): 29 min on 32 vCPUs (AMD EPYC).", "Together these used 33 vCPU-hours and 4 s of an H100.", "These runs were for 5 cuts of its faces together."]}}